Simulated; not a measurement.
{"material": "amorphous Ta₀.₉Sn₀.₁O₂.₄₅ on 4H-SiC", "family": "amorphous insulators on GaN and silicon carbide", "design": {"channel": "4H-SiC", "host": "Ta", "guest": "Sn", "share": 0.1, "nitrogen": 0}, "what": "one periodic stack of amorphous Ta₀.₉Sn₀.₁O₂.₄₅ and 4H-SiC(0001), with two interfaces", "formula": "Sn3Ta24C120H24O78Si120", "method": "Quenched from the melt with the learned potential PET-MAD, and partly relaxed in r²SCAN with the channel's inner planes held. The barriers use this stack's line-up, HSE06 edges for the channel, and dielectric-dependent PBE0 edges for the vibrating glass. The channel is two mirrored halves, whose backs are capped with hydrogen and face each other across a gap.", "check_against_measurements": {"summary": "Barriers for holes were compared with 18 photoemission values from three groups, mostly of simple oxides on GaN. A change of insulator within one group's values was 0.63 eV off, against 1.03 eV for predicting no change, but among the metal oxides alone it was hardly better than predicting no change. Barriers for electrons failed the same check (1.6 eV off, no better than no change), and oxynitrides, the interface's own dipole and the other properties are unchecked.", "properties": {"barrier for holes": {"bar": "missed, with an error in a change of 0.63 eV, where 0.5 was allowed and predicting no change gives 1.03", "least_change_taken_as_resolved": "0.65 eV"}}, "failed": {"barrier for electrons": "an error in a change of 1.63 eV, against a bar of 0.50 and 1.60 for predicting no change"}}, "known_limit": "Against 12 measured cases on GaN and SiC, ten of this method's conduction edges were within about 0.8 eV, as often high as low. MgO's was about 3 eV too low, and that of an oxide of Al and Ti 1.5 eV too high. So a change in the barrier for electrons between insulators was no better than predicting none.", "caveats": ["By our own rule, a cell is partly crystallised if its cations' strongest Bragg peak is over half a perfect crystal's. Glassy ones have 0.15 to 0.4 of it, and some lie between.", "The hybrid's gaps of these glasses can miss those of real films by about 2 eV either way. Silica's is 9.9 eV against a measured 8.9 (Afanas'ev and Stesmans, 2000), and MgO's barriers on GaN are 2.3 eV for holes and 0.1 for electrons, against a measured 1.2 and 2.8 (Supardan and colleagues, 2019)."], "quench_ps": 13.8, "partly_crystallised": false, "strongest_bragg_peak_of_the_cations": 0.287, "barriers_ev": {"electrons": 0.895, "holes": 1.624}, "r2scan_gap_at_one_k_point_ev": 0.003, "largest_force_left_ev_angstrom": 0.114, "structure_from_learned_potential": {"lattice_angstrom": [[9.228, 5.328, 0.0], [-9.228, 5.328, 0.0], [0.0, 0.0, 45.32]], "sites_fractional": [["Si", 0.9957, 0.4998, 0.6048], ["Si", 0.1628, 0.8372, 0.6055], ["Si", 0.9956, 0.0014, 0.6055], ["Si", 0.1577, 0.3287, 0.6064], ["Si", 0.3314, 0.6678, 0.6053], ["Si", 0.3272, 0.1647, 0.6053], ["Si", 0.4956, 0.5018, 0.6062], ["Si", 0.6606, 0.8317, 0.605], ["Si", 0.4964, 0.0007, 0.6055], ["Si", 0.6673, 0.336, 0.6046], ["Si", 0.8298, 0.6675, 0.603], ["Si", 0.83, 0.1684, 0.6054], ["C", 0.1642, 0.6689, 0.5922], ["C", 0.3305, 0.0006, 0.5908], ["C", 0.1625, 0.1661, 0.5907], ["C", 0.3273, 0.4977, 0.5919], ["C", 0.4963, 0.8341, 0.5906], ["C", 0.4968, 0.334, 0.5925], ["C", 0.6622, 0.6657, 0.5905], ["C", 0.8292, 0.0004, 0.5916], ["C", 0.664, 0.1671, 0.591], ["C", 0.8318, 0.5023, 0.5898], ["C", 0.9966, 0.8354, 0.5907], ["C", 0.9961, 0.3335, 0.5906], ["Si", 0.1665, 0.6672, 0.5499], ["Si", 0.3328, 0.0, 0.5495], ["Si", 0.1659, 0.1666, 0.5495], ["Si", 0.332, 0.4992, 0.55], ["Si", 0.4993, 0.8335, 0.5494], ["Si", 0.4992, 0.3335, 0.55], ["Si", 0.6655, 0.6662, 0.5492], ["Si", 0.8327, 0.0002, 0.5497], ["Si", 0.6663, 0.1665, 0.5495], ["Si", 0.8332, 0.5002, 0.5489], ["Si", 0.9997, 0.8342, 0.5493], ["Si", 0.9995, 0.3332, 0.5494], ["C", 0.1667, 0.5, 0.5354], ["C", 0.3333, 0.8333, 0.5354], ["C", 0.1667, 1.0, 0.5354], ["C", 0.3333, 0.3333, 0.5354], ["C", 0.5, 0.6667, 0.5354], ["C", 0.5, 0.1667, 0.5354], ["C", 0.6667, 0.5, 0.5354], ["C", 0.8333, 0.8333, 0.5354], ["C", 0.6667, 1.0, 0.5354], ["C", 0.8333, 0.3333, 0.5354], ["C", 0.0, 0.6667, 0.5354], ["C", 0.0, 0.1667, 0.5354], ["Si", 0.1667, 0.5, 0.4936], ["Si", 0.3333, 0.8333, 0.4936], ["Si", 0.1667, 1.0, 0.4936], ["Si", 0.3333, 0.3333, 0.4936], ["Si", 0.5, 0.6667, 0.4936], ["Si", 0.5, 0.1667, 0.4936], ["Si", 0.6667, 0.5, 0.4936], ["Si", 0.8333, 0.8333, 0.4936], ["Si", 0.6667, 1.0, 0.4936], ["Si", 0.8333, 0.3333, 0.4936], ["Si", 0.0, 0.6667, 0.4936], ["Si", 0.0, 0.1667, 0.4936], ["C", 0.1667, 0.6667, 0.4797], ["C", 0.3333, 0.0, 0.4797], ["C", 0.1667, 0.1667, 0.4797], ["C", 0.3333, 0.5, 0.4797], ["C", 0.5, 0.8333, 0.4797], ["C", 0.5, 0.3333, 0.4797], ["C", 0.6667, 0.6667, 0.4797], ["C", 0.8333, 0.0, 0.4797], ["C", 0.6667, 0.1667, 0.4797], ["C", 0.8333, 0.5, 0.4797], ["C", 0.0, 0.8333, 0.4797], ["C", 0.0, 0.3333, 0.4797], ["Si", 0.1667, 0.6667, 0.438], ["Si", 0.3333, 0.0, 0.438], ["Si", 0.1667, 0.1667, 0.438], ["Si", 0.3333, 0.5, 0.438], ["Si", 0.5, 0.8333, 0.438], ["Si", 0.5, 0.3333, 0.438], ["Si", 0.6667, 0.6667, 0.438], ["Si", 0.8333, 0.0, 0.438], ["Si", 0.6667, 0.1667, 0.438], ["Si", 0.8333, 0.5, 0.438], ["Si", 0.0, 0.8333, 0.438], ["Si", 0.0, 0.3333, 0.438], ["C", 1.0, 0.5, 0.4242], ["C", 0.1667, 0.8333, 0.4242], ["C", 0.0, 0.0, 0.4242], ["C", 0.1667, 0.3333, 0.4242], ["C", 0.3333, 0.6667, 0.4242], ["C", 0.3333, 0.1667, 0.4242], ["C", 0.5, 0.5, 0.4242], ["C", 0.6667, 0.8333, 0.4242], ["C", 0.5, 1.0, 0.4242], ["C", 0.6667, 0.3333, 0.4242], ["C", 0.8333, 0.6667, 0.4242], ["C", 0.8333, 0.1667, 0.4242], ["Si", 1.0, 0.5, 0.3825], ["Si", 0.1667, 0.8333, 0.3825], ["Si", 0.0, 0.0, 0.3825], ["Si", 0.1667, 0.3333, 0.3825], ["Si", 0.3333, 0.6667, 0.3825], ["Si", 0.3333, 0.1667, 0.3825], ["Si", 0.5, 0.5, 0.3825], ["Si", 0.6667, 0.8333, 0.3825], ["Si", 0.5, 1.0, 0.3825], ["Si", 0.6667, 0.3333, 0.3825], ["Si", 0.8333, 0.6667, 0.3825], ["Si", 0.8333, 0.1667, 0.3825], ["C", 0.1667, 0.6667, 0.3685], ["C", 0.3333, 0.0, 0.3685], ["C", 0.1667, 0.1667, 0.3685], ["C", 0.3333, 0.5, 0.3685], ["C", 0.5, 0.8333, 0.3685], ["C", 0.5, 0.3333, 0.3685], ["C", 0.6667, 0.6667, 0.3685], ["C", 0.8333, 0.0, 0.3685], ["C", 0.6667, 0.1667, 0.3685], ["C", 0.8333, 0.5, 0.3685], ["C", 0.0, 0.8333, 0.3685], ["C", 0.0, 0.3333, 0.3685], ["H", 0.1667, 0.6667, 0.3449], ["H", 0.3333, 0.0, 0.3449], ["H", 0.1667, 0.1667, 0.3449], ["H", 0.3333, 0.5, 0.3449], ["H", 0.5, 0.8333, 0.3449], ["H", 0.5, 0.3333, 0.3449], ["H", 0.6667, 0.6667, 0.3449], ["H", 0.8333, 0.0, 0.3449], ["H", 0.6667, 0.1667, 0.3449], ["H", 0.8333, 0.5, 0.3449], ["H", 0.0, 0.8333, 0.3449], ["H", 0.0, 0.3333, 0.3449], ["Si", 0.0021, 0.5028, 0.0], ["Si", 0.1748, 0.8393, 0.9993], ["Si", 0.9984, 0.9995, 0.0014], ["Si", 0.1695, 0.3364, 0.998], ["Si", 0.3367, 0.6689, 0.9993], ["Si", 0.3398, 0.1697, 0.9998], ["Si", 0.5064, 0.5059, 0.995], ["Si", 0.6704, 0.8381, 0.0004], ["Si", 0.5012, 0.0023, 0.9999], ["Si", 0.6725, 0.3385, 0.0002], ["Si", 0.8389, 0.6675, 0.9998], ["Si", 0.837, 0.1669, 0.9997], ["C", 0.17, 0.6696, 0.0135], ["C", 0.3378, 0.004, 0.0148], ["C", 0.1695, 0.169, 0.0126], ["C", 0.337, 0.5011, 0.0123], ["C", 0.5026, 0.8361, 0.014], ["C", 0.504, 0.3388, 0.0127], ["C", 0.6705, 0.67, 0.0126], ["C", 0.8342, 0.0015, 0.0156], ["C", 0.6694, 0.1685, 0.0133], ["C", 0.8369, 0.5022, 0.0153], ["C", 0.0051, 0.8355, 0.0137], ["C", 0.0036, 0.3354, 0.0133], ["Si", 0.1671, 0.6672, 0.055], ["Si", 0.3342, 0.0007, 0.0557], ["Si", 0.1674, 0.1676, 0.0549], ["Si", 0.3343, 0.4999, 0.0543], ["Si", 0.5003, 0.8337, 0.0554], ["Si", 0.5008, 0.3351, 0.0546], ["Si", 0.6667, 0.6666, 0.0546], ["Si", 0.833, 1.0, 0.0561], ["Si", 0.667, 0.1669, 0.0551], ["Si", 0.8339, 0.5003, 0.0558], ["Si", 0.0009, 0.8333, 0.0552], ["Si", 0.0009, 0.3338, 0.055], ["C", 0.1667, 0.5, 0.0693], ["C", 0.3333, 0.8333, 0.0693], ["C", 0.1667, 1.0, 0.0693], ["C", 0.3333, 0.3333, 0.0693], ["C", 0.5, 0.6667, 0.0693], ["C", 0.5, 0.1667, 0.0693], ["C", 0.6667, 0.5, 0.0693], ["C", 0.8333, 0.8333, 0.0693], ["C", 0.6667, 1.0, 0.0693], ["C", 0.8333, 0.3333, 0.0693], ["C", 0.0, 0.6667, 0.0693], ["C", 0.0, 0.1667, 0.0693], ["Si", 0.1667, 0.5, 0.1111], ["Si", 0.3333, 0.8333, 0.1111], ["Si", 0.1667, 1.0, 0.1111], ["Si", 0.3333, 0.3333, 0.1111], ["Si", 0.5, 0.6667, 0.1111], ["Si", 0.5, 0.1667, 0.1111], ["Si", 0.6667, 0.5, 0.1111], ["Si", 0.8333, 0.8333, 0.1111], ["Si", 0.6667, 1.0, 0.1111], ["Si", 0.8333, 0.3333, 0.1111], ["Si", 0.0, 0.6667, 0.1111], ["Si", 0.0, 0.1667, 0.1111], ["C", 0.1667, 0.6667, 0.125], ["C", 0.3333, 0.0, 0.125], ["C", 0.1667, 0.1667, 0.125], ["C", 0.3333, 0.5, 0.125], ["C", 0.5, 0.8333, 0.125], ["C", 0.5, 0.3333, 0.125], ["C", 0.6667, 0.6667, 0.125], ["C", 0.8333, 0.0, 0.125], ["C", 0.6667, 0.1667, 0.125], ["C", 0.8333, 0.5, 0.125], ["C", 0.0, 0.8333, 0.125], ["C", 0.0, 0.3333, 0.125], ["Si", 0.1667, 0.6667, 0.1667], ["Si", 0.3333, 0.0, 0.1667], ["Si", 0.1667, 0.1667, 0.1667], ["Si", 0.3333, 0.5, 0.1667], ["Si", 0.5, 0.8333, 0.1667], ["Si", 0.5, 0.3333, 0.1667], ["Si", 0.6667, 0.6667, 0.1667], ["Si", 0.8333, 0.0, 0.1667], ["Si", 0.6667, 0.1667, 0.1667], ["Si", 0.8333, 0.5, 0.1667], ["Si", 0.0, 0.8333, 0.1667], ["Si", 0.0, 0.3333, 0.1667], ["C", 1.0, 0.5, 0.1804], ["C", 0.1667, 0.8333, 0.1804], ["C", 0.0, 0.0, 0.1804], ["C", 0.1667, 0.3333, 0.1804], ["C", 0.3333, 0.6667, 0.1804], ["C", 0.3333, 0.1667, 0.1804], ["C", 0.5, 0.5, 0.1804], ["C", 0.6667, 0.8333, 0.1804], ["C", 0.5, 1.0, 0.1804], ["C", 0.6667, 0.3333, 0.1804], ["C", 0.8333, 0.6667, 0.1804], ["C", 0.8333, 0.1667, 0.1804], ["Si", 1.0, 0.5, 0.2222], ["Si", 0.1667, 0.8333, 0.2222], ["Si", 0.0, 0.0, 0.2222], ["Si", 0.1667, 0.3333, 0.2222], ["Si", 0.3333, 0.6667, 0.2222], ["Si", 0.3333, 0.1667, 0.2222], ["Si", 0.5, 0.5, 0.2222], ["Si", 0.6667, 0.8333, 0.2222], ["Si", 0.5, 1.0, 0.2222], ["Si", 0.6667, 0.3333, 0.2222], ["Si", 0.8333, 0.6667, 0.2222], ["Si", 0.8333, 0.1667, 0.2222], ["C", 0.1667, 0.6667, 0.2361], ["C", 0.3333, 0.0, 0.2361], ["C", 0.1667, 0.1667, 0.2361], ["C", 0.3333, 0.5, 0.2361], ["C", 0.5, 0.8333, 0.2361], ["C", 0.5, 0.3333, 0.2361], ["C", 0.6667, 0.6667, 0.2361], ["C", 0.8333, 0.0, 0.2361], ["C", 0.6667, 0.1667, 0.2361], ["C", 0.8333, 0.5, 0.2361], ["C", 0.0, 0.8333, 0.2361], ["C", 0.0, 0.3333, 0.2361], ["H", 0.1667, 0.6667, 0.2598], ["H", 0.3333, 0.0, 0.2598], ["H", 0.1667, 0.1667, 0.2598], ["H", 0.3333, 0.5, 0.2598], ["H", 0.5, 0.8333, 0.2598], ["H", 0.5, 0.3333, 0.2598], ["H", 0.6667, 0.6667, 0.2598], ["H", 0.8333, 0.0, 0.2598], ["H", 0.6667, 0.1667, 0.2598], ["H", 0.8333, 0.5, 0.2598], ["H", 0.0, 0.8333, 0.2598], ["H", 0.0, 0.3333, 0.2598], ["O", 0.4976, 0.5032, 0.7357], ["O", 0.4884, 0.9945, 0.9636], ["Ta", 0.3199, 0.0162, 0.9351], ["O", 0.5166, 0.1649, 0.9156], ["Ta", 0.9766, 0.5161, 0.7627], ["Sn", 0.6017, 0.6607, 0.8298], ["O", 0.6713, 0.856, 0.9638], ["Ta", 0.4884, 0.669, 0.6671], ["O", 0.6999, 0.5165, 0.9163], ["O", 0.6633, 0.6859, 0.69], ["O", 0.1357, 0.8816, 0.7791], ["Ta", 0.8329, 0.3634, 0.6694], ["O", 0.8811, 0.1492, 0.8501], ["O", 0.5625, 0.5469, 0.8702], ["O", 0.723, 0.1961, 0.8004], ["O", 0.8356, 0.1758, 0.6417], ["O", 0.2873, 0.7033, 0.8654], ["O", 0.6066, 0.3187, 0.7545], ["O", 0.8398, 0.5218, 0.692], ["O", 0.3069, 0.1479, 0.641], ["Ta", 0.6809, 0.9104, 0.7275], ["O", 0.517, 0.5182, 0.9598], ["O", 0.1728, 0.5872, 0.752], ["O", 0.8597, 0.861, 0.9115], ["O", 0.4915, 0.7449, 0.7455], ["O", 0.4943, 0.5202, 0.6421], ["O", 0.8267, 0.0228, 0.6972], ["O", 0.349, 0.8626, 0.9146], ["O", 0.5411, 0.0055, 0.8691], ["Sn", 0.4916, 0.8308, 0.9383], ["O", 0.0468, 0.2726, 0.8083], ["O", 0.0216, 0.9901, 0.8644], ["Sn", 0.5074, 0.0196, 0.684], ["O", 0.915, 0.6514, 0.7565], ["O", 0.8485, 0.6543, 0.9646], ["O", 0.9804, 0.4898, 0.6402], ["O", 0.6723, 0.2158, 0.688], ["O", 0.8503, 0.3353, 0.7475], ["Ta", 0.6538, 0.1649, 0.76], ["O", 0.9952, 0.0072, 0.6418], ["O", 0.1545, 0.5065, 0.9115], ["O", 0.7191, 0.2746, 0.8582], ["O", 0.991, 0.1639, 0.9152], ["O", 0.5259, 0.7045, 0.9123], ["O", 0.3496, 0.1608, 0.964], ["O", 0.4915, 0.0008, 0.6407], ["O", 0.6, 0.5036, 0.8019], ["O", 0.8268, 0.3417, 0.9134], ["O", 0.842, 0.15, 0.9646], ["O", 0.3488, 0.5629, 0.6984], ["Ta", 0.0343, 0.8756, 0.8954], ["O", 0.1537, 0.8544, 0.641], ["O", 0.1674, 0.3367, 0.9615], ["Ta", 0.8309, 0.6855, 0.6798], ["O", 0.3358, 0.4514, 0.7801], ["O", 0.6444, 0.815, 0.6402], ["Ta", 0.5368, 0.5363, 0.9112], ["O", 0.1, 0.7774, 0.8659], ["Ta", 0.1506, 0.2486, 0.7752], ["Ta", 0.9839, 0.1663, 0.6718], ["O", 0.2034, 0.1498, 0.8177], ["Ta", 0.1655, 0.3416, 0.9193], ["O", 0.7524, 0.0441, 0.7583], ["Ta", 0.8578, 0.2954, 0.8301], ["Ta", 0.8398, 0.4991, 0.9391], ["O", 0.3464, 0.6702, 0.6412], ["O", 0.3449, 0.6753, 0.9639], ["Ta", 0.5016, 0.4057, 0.7684], ["O", 0.0267, 0.0474, 0.7678], ["O", 0.9728, 0.3226, 0.688], ["Ta", 0.0704, 0.1668, 0.8454], ["O", 0.1298, 0.3025, 0.6415], ["O", 0.6831, 0.0149, 0.9172], ["O", 0.8418, 0.7947, 0.8058], ["O", 0.5633, 0.0255, 0.728], ["O", 0.458, 0.0633, 0.7783], ["O", 0.0009, 0.845, 0.6909], ["O", 0.9474, 0.469, 0.8019], ["Ta", 0.3384, 0.5564, 0.7403], ["O", 0.83, 0.6712, 0.6393], ["O", 0.693, 0.3544, 0.9648], ["Ta", 0.6689, 0.1716, 0.8963], ["O", 0.2025, 0.8621, 0.9641], ["Ta", 0.0981, 0.6033, 0.8824], ["Ta", 0.9262, 0.835, 0.7706], ["O", 0.2724, 0.013, 0.8892], ["Ta", 0.8487, 0.0051, 0.9372], ["O", 0.9919, 0.6619, 0.9114], ["O", 0.3237, 0.9735, 0.8303], ["O", 0.1677, 0.3063, 0.8724], ["O", 0.1279, 0.9883, 0.9282], ["O", 0.1307, 0.1391, 0.689], ["O", 0.6897, 0.3468, 0.6397], ["Ta", 0.2883, 0.0416, 0.7949], ["O", 0.9662, 0.9886, 0.9664], ["O", 0.7825, 0.8167, 0.7433], ["O", 0.9917, 0.5022, 0.9644], ["O", 0.319, 0.0063, 0.6926], ["Ta", 0.1762, 0.0061, 0.6692], ["O", 0.5374, 0.8491, 0.6901], ["O", 0.3227, 0.2123, 0.7689], ["Ta", 0.3427, 0.9055, 0.8673], ["O", 0.3496, 0.3664, 0.9141], ["O", 0.9955, 0.4606, 0.8566], ["O", 0.1487, 0.3335, 0.7407]]}, "structure_after_r2scan": {"lattice_angstrom": [[9.228, 5.328, 0.0], [-9.228, 5.328, 0.0], [0.0, 0.0, 45.32]], "sites_fractional": [["Si", 0.9964, 0.4987, 0.6049], ["Si", 0.1633, 0.8359, 0.6055], ["Si", 0.9961, 0.0002, 0.6055], ["Si", 0.1587, 0.3281, 0.6064], ["Si", 0.3318, 0.6668, 0.6054], ["Si", 0.3282, 0.1641, 0.6054], ["Si", 0.4962, 0.5003, 0.6059], ["Si", 0.6612, 0.8305, 0.6052], ["Si", 0.4972, 0.9998, 0.6057], ["Si", 0.6678, 0.335, 0.6047], ["Si", 0.8305, 0.6666, 0.6033], ["Si", 0.8305, 0.1671, 0.6054], ["C", 0.164, 0.6671, 0.5922], ["C", 0.3304, 0.999, 0.5908], ["C", 0.1626, 0.1644, 0.5907], ["C", 0.327, 0.4961, 0.5918], ["C", 0.496, 0.8325, 0.5906], ["C", 0.4966, 0.3322, 0.5925], ["C", 0.6625, 0.6641, 0.5905], ["C", 0.8287, 0.9985, 0.5917], ["C", 0.6635, 0.1653, 0.5911], ["C", 0.8315, 0.5009, 0.5899], ["C", 0.9963, 0.8336, 0.5907], ["C", 0.9958, 0.3319, 0.5905], ["Si", 0.1668, 0.6673, 0.5499], ["Si", 0.3334, 0.0002, 0.5495], ["Si", 0.1663, 0.1668, 0.5495], ["Si", 0.3323, 0.4993, 0.55], ["Si", 0.4998, 0.8338, 0.5495], ["Si", 0.4996, 0.3335, 0.55], ["Si", 0.666, 0.6664, 0.5493], ["Si", 0.8329, 0.0002, 0.5498], ["Si", 0.6667, 0.1666, 0.5496], ["Si", 0.8336, 0.5005, 0.549], ["Si", 0.0, 0.8342, 0.5493], ["Si", 0.9999, 0.3334, 0.5494], ["C", 0.1667, 0.5, 0.5354], ["C", 0.3333, 0.8333, 0.5354], ["C", 0.1667, 1.0, 0.5354], ["C", 0.3333, 0.3333, 0.5354], ["C", 0.5, 0.6667, 0.5354], ["C", 0.5, 0.1667, 0.5354], ["C", 0.6667, 0.5, 0.5354], ["C", 0.8333, 0.8333, 0.5354], ["C", 0.6667, 1.0, 0.5354], ["C", 0.8333, 0.3333, 0.5354], ["C", 0.0, 0.6667, 0.5354], ["C", 0.0, 0.1667, 0.5354], ["Si", 0.1667, 0.5, 0.4936], ["Si", 0.3333, 0.8333, 0.4936], ["Si", 0.1667, 1.0, 0.4936], ["Si", 0.3333, 0.3333, 0.4936], ["Si", 0.5, 0.6667, 0.4936], ["Si", 0.5, 0.1667, 0.4936], ["Si", 0.6667, 0.5, 0.4936], ["Si", 0.8333, 0.8333, 0.4936], ["Si", 0.6667, 1.0, 0.4936], ["Si", 0.8333, 0.3333, 0.4936], ["Si", 0.0, 0.6667, 0.4936], ["Si", 0.0, 0.1667, 0.4936], ["C", 0.1667, 0.6667, 0.4797], ["C", 0.3333, 0.0, 0.4797], ["C", 0.1667, 0.1667, 0.4797], ["C", 0.3333, 0.5, 0.4797], ["C", 0.5, 0.8333, 0.4797], ["C", 0.5, 0.3333, 0.4797], ["C", 0.6667, 0.6667, 0.4797], ["C", 0.8333, 0.0, 0.4797], ["C", 0.6667, 0.1667, 0.4797], ["C", 0.8333, 0.5, 0.4797], ["C", 0.0, 0.8333, 0.4797], ["C", 0.0, 0.3333, 0.4797], ["Si", 0.1667, 0.6667, 0.438], ["Si", 0.3333, 0.0, 0.438], ["Si", 0.1667, 0.1667, 0.438], ["Si", 0.3333, 0.5, 0.438], ["Si", 0.5, 0.8333, 0.438], ["Si", 0.5, 0.3333, 0.438], ["Si", 0.6667, 0.6667, 0.438], ["Si", 0.8333, 0.0, 0.438], ["Si", 0.6667, 0.1667, 0.438], ["Si", 0.8333, 0.5, 0.438], ["Si", 0.0, 0.8333, 0.438], ["Si", 0.0, 0.3333, 0.438], ["C", 1.0, 0.5, 0.4242], ["C", 0.1667, 0.8333, 0.4242], ["C", 0.0, 0.0, 0.4242], ["C", 0.1667, 0.3333, 0.4242], ["C", 0.3333, 0.6667, 0.4242], ["C", 0.3333, 0.1667, 0.4242], ["C", 0.5, 0.5, 0.4242], ["C", 0.6667, 0.8333, 0.4242], ["C", 0.5, 1.0, 0.4242], ["C", 0.6667, 0.3333, 0.4242], ["C", 0.8333, 0.6667, 0.4242], ["C", 0.8333, 0.1667, 0.4242], ["Si", 1.0, 0.5, 0.3825], ["Si", 0.1667, 0.8333, 0.3825], ["Si", 0.0, 0.0, 0.3825], ["Si", 0.1667, 0.3333, 0.3825], ["Si", 0.3333, 0.6667, 0.3825], ["Si", 0.3333, 0.1667, 0.3825], ["Si", 0.5, 0.5, 0.3825], ["Si", 0.6667, 0.8333, 0.3825], ["Si", 0.5, 1.0, 0.3825], ["Si", 0.6667, 0.3333, 0.3825], ["Si", 0.8333, 0.6667, 0.3825], ["Si", 0.8333, 0.1667, 0.3825], ["C", 0.1667, 0.6667, 0.3685], ["C", 0.3333, 0.0, 0.3685], ["C", 0.1667, 0.1667, 0.3685], ["C", 0.3333, 0.5, 0.3685], ["C", 0.5, 0.8333, 0.3685], ["C", 0.5, 0.3333, 0.3685], ["C", 0.6667, 0.6667, 0.3685], ["C", 0.8333, 0.0, 0.3685], ["C", 0.6667, 0.1667, 0.3685], ["C", 0.8333, 0.5, 0.3685], ["C", 0.0, 0.8333, 0.3685], ["C", 0.0, 0.3333, 0.3685], ["H", 0.1667, 0.6667, 0.3449], ["H", 0.3333, 0.0, 0.3449], ["H", 0.1667, 0.1667, 0.3449], ["H", 0.3333, 0.5, 0.3449], ["H", 0.5, 0.8333, 0.3449], ["H", 0.5, 0.3333, 0.3449], ["H", 0.6667, 0.6667, 0.3449], ["H", 0.8333, 0.0, 0.3449], ["H", 0.6667, 0.1667, 0.3449], ["H", 0.8333, 0.5, 0.3449], ["H", 0.0, 0.8333, 0.3449], ["H", 0.0, 0.3333, 0.3449], ["Si", 0.0031, 0.5012, 0.9999], ["Si", 0.1757, 0.8376, 0.9992], ["Si", 0.9992, 0.9981, 0.0014], ["Si", 0.1699, 0.3342, 0.9979], ["Si", 0.3376, 0.6676, 0.9992], ["Si", 0.34, 0.1676, 0.9994], ["Si", 0.5073, 0.5047, 0.9953], ["Si", 0.6709, 0.8361, 0.0005], ["Si", 0.5018, 0.0005, 0.9998], ["Si", 0.673, 0.3368, 0.9999], ["Si", 0.84, 0.6663, 0.9995], ["Si", 0.8377, 0.1653, 0.9993], ["C", 0.1697, 0.6672, 0.0134], ["C", 0.3377, 0.002, 0.0147], ["C", 0.1696, 0.1668, 0.0125], ["C", 0.3363, 0.4986, 0.0124], ["C", 0.5026, 0.8339, 0.014], ["C", 0.5033, 0.3361, 0.0127], ["C", 0.6706, 0.6677, 0.0126], ["C", 0.8341, 0.9994, 0.0155], ["C", 0.6691, 0.1663, 0.0131], ["C", 0.8366, 0.5, 0.0152], ["C", 0.005, 0.8333, 0.0136], ["C", 0.0032, 0.3331, 0.0132], ["Si", 0.1675, 0.6672, 0.055], ["Si", 0.3345, 0.0008, 0.0556], ["Si", 0.1678, 0.1674, 0.0548], ["Si", 0.3345, 0.4999, 0.0544], ["Si", 0.5007, 0.8338, 0.0553], ["Si", 0.501, 0.3349, 0.0546], ["Si", 0.6674, 0.6667, 0.0546], ["Si", 0.8333, 0.0002, 0.056], ["Si", 0.6674, 0.1669, 0.055], ["Si", 0.8342, 0.5004, 0.0557], ["Si", 0.0013, 0.8333, 0.0552], ["Si", 0.001, 0.3337, 0.0549], ["C", 0.1667, 0.5, 0.0693], ["C", 0.3333, 0.8333, 0.0693], ["C", 0.1667, 1.0, 0.0693], ["C", 0.3333, 0.3333, 0.0693], ["C", 0.5, 0.6667, 0.0693], ["C", 0.5, 0.1667, 0.0693], ["C", 0.6667, 0.5, 0.0693], ["C", 0.8333, 0.8333, 0.0693], ["C", 0.6667, 1.0, 0.0693], ["C", 0.8333, 0.3333, 0.0693], ["C", 0.0, 0.6667, 0.0693], ["C", 0.0, 0.1667, 0.0693], ["Si", 0.1667, 0.5, 0.1111], ["Si", 0.3333, 0.8333, 0.1111], ["Si", 0.1667, 1.0, 0.1111], ["Si", 0.3333, 0.3333, 0.1111], ["Si", 0.5, 0.6667, 0.1111], ["Si", 0.5, 0.1667, 0.1111], ["Si", 0.6667, 0.5, 0.1111], ["Si", 0.8333, 0.8333, 0.1111], ["Si", 0.6667, 1.0, 0.1111], ["Si", 0.8333, 0.3333, 0.1111], ["Si", 0.0, 0.6667, 0.1111], ["Si", 0.0, 0.1667, 0.1111], ["C", 0.1667, 0.6667, 0.125], ["C", 0.3333, 0.0, 0.125], ["C", 0.1667, 0.1667, 0.125], ["C", 0.3333, 0.5, 0.125], ["C", 0.5, 0.8333, 0.125], ["C", 0.5, 0.3333, 0.125], ["C", 0.6667, 0.6667, 0.125], ["C", 0.8333, 0.0, 0.125], ["C", 0.6667, 0.1667, 0.125], ["C", 0.8333, 0.5, 0.125], ["C", 0.0, 0.8333, 0.125], ["C", 0.0, 0.3333, 0.125], ["Si", 0.1667, 0.6667, 0.1667], ["Si", 0.3333, 0.0, 0.1667], ["Si", 0.1667, 0.1667, 0.1667], ["Si", 0.3333, 0.5, 0.1667], ["Si", 0.5, 0.8333, 0.1667], ["Si", 0.5, 0.3333, 0.1667], ["Si", 0.6667, 0.6667, 0.1667], ["Si", 0.8333, 0.0, 0.1667], ["Si", 0.6667, 0.1667, 0.1667], ["Si", 0.8333, 0.5, 0.1667], ["Si", 0.0, 0.8333, 0.1667], ["Si", 0.0, 0.3333, 0.1667], ["C", 1.0, 0.5, 0.1804], ["C", 0.1667, 0.8333, 0.1804], ["C", 0.0, 0.0, 0.1804], ["C", 0.1667, 0.3333, 0.1804], ["C", 0.3333, 0.6667, 0.1804], ["C", 0.3333, 0.1667, 0.1804], ["C", 0.5, 0.5, 0.1804], ["C", 0.6667, 0.8333, 0.1804], ["C", 0.5, 1.0, 0.1804], ["C", 0.6667, 0.3333, 0.1804], ["C", 0.8333, 0.6667, 0.1804], ["C", 0.8333, 0.1667, 0.1804], ["Si", 1.0, 0.5, 0.2222], ["Si", 0.1667, 0.8333, 0.2222], ["Si", 0.0, 0.0, 0.2222], ["Si", 0.1667, 0.3333, 0.2222], ["Si", 0.3333, 0.6667, 0.2222], ["Si", 0.3333, 0.1667, 0.2222], ["Si", 0.5, 0.5, 0.2222], ["Si", 0.6667, 0.8333, 0.2222], ["Si", 0.5, 1.0, 0.2222], ["Si", 0.6667, 0.3333, 0.2222], ["Si", 0.8333, 0.6667, 0.2222], ["Si", 0.8333, 0.1667, 0.2222], ["C", 0.1667, 0.6667, 0.2361], ["C", 0.3333, 0.0, 0.2361], ["C", 0.1667, 0.1667, 0.2361], ["C", 0.3333, 0.5, 0.2361], ["C", 0.5, 0.8333, 0.2361], ["C", 0.5, 0.3333, 0.2361], ["C", 0.6667, 0.6667, 0.2361], ["C", 0.8333, 0.0, 0.2361], ["C", 0.6667, 0.1667, 0.2361], ["C", 0.8333, 0.5, 0.2361], ["C", 0.0, 0.8333, 0.2361], ["C", 0.0, 0.3333, 0.2361], ["H", 0.1667, 0.6667, 0.2598], ["H", 0.3333, 0.0, 0.2598], ["H", 0.1667, 0.1667, 0.2598], ["H", 0.3333, 0.5, 0.2598], ["H", 0.5, 0.8333, 0.2598], ["H", 0.5, 0.3333, 0.2598], ["H", 0.6667, 0.6667, 0.2598], ["H", 0.8333, 0.0, 0.2598], ["H", 0.6667, 0.1667, 0.2598], ["H", 0.8333, 0.5, 0.2598], ["H", 0.0, 0.8333, 0.2598], ["H", 0.0, 0.3333, 0.2598], ["O", 0.4975, 0.4915, 0.7359], ["O", 0.4884, 0.9894, 0.9633], ["Ta", 0.3229, 0.0109, 0.9352], ["O", 0.5198, 0.1594, 0.9151], ["Ta", 0.978, 0.5048, 0.7621], ["Sn", 0.5969, 0.6497, 0.8307], ["O", 0.6715, 0.8513, 0.9637], ["Ta", 0.4874, 0.6618, 0.6668], ["O", 0.7024, 0.5143, 0.916], ["O", 0.662, 0.6805, 0.6898], ["O", 0.137, 0.8681, 0.779], ["Ta", 0.8328, 0.358, 0.6691], ["O", 0.8839, 0.1407, 0.8509], ["O", 0.5544, 0.5315, 0.8704], ["O", 0.728, 0.184, 0.8006], ["O", 0.8352, 0.1732, 0.6417], ["O", 0.2902, 0.6963, 0.8655], ["O", 0.6096, 0.3103, 0.7561], ["O", 0.8403, 0.5157, 0.6919], ["O", 0.3077, 0.1462, 0.6411], ["Ta", 0.6811, 0.9012, 0.7269], ["O", 0.5163, 0.5142, 0.9601], ["O", 0.1735, 0.5745, 0.751], ["O", 0.8598, 0.853, 0.912], ["O", 0.4924, 0.7359, 0.745], ["O", 0.493, 0.5145, 0.6418], ["O", 0.8267, 0.0179, 0.6965], ["O", 0.3514, 0.8557, 0.9148], ["O", 0.5431, 0.9999, 0.869], ["Sn", 0.4935, 0.8247, 0.9384], ["O", 0.0476, 0.2608, 0.8087], ["O", 0.0221, 0.9797, 0.8649], ["Sn", 0.5069, 0.0127, 0.6842], ["O", 0.9144, 0.6389, 0.7561], ["O", 0.8497, 0.6512, 0.9644], ["O", 0.981, 0.4868, 0.6403], ["O", 0.6717, 0.2088, 0.6874], ["O", 0.8499, 0.3238, 0.7473], ["Ta", 0.6539, 0.1537, 0.7606], ["O", 0.9958, 0.0047, 0.6418], ["O", 0.1589, 0.4993, 0.9116], ["O", 0.7246, 0.2699, 0.8579], ["O", 0.9916, 0.1569, 0.9151], ["O", 0.5235, 0.6959, 0.9123], ["O", 0.3507, 0.1566, 0.9636], ["O", 0.4915, 0.997, 0.6409], ["O", 0.5973, 0.4932, 0.8032], ["O", 0.8283, 0.3374, 0.9134], ["O", 0.8413, 0.1452, 0.9642], ["O", 0.3503, 0.5537, 0.698], ["Ta", 0.0351, 0.8657, 0.8961], ["O", 0.1549, 0.8515, 0.6409], ["O", 0.1675, 0.3314, 0.9615], ["Ta", 0.8307, 0.6798, 0.6802], ["O", 0.336, 0.4427, 0.7802], ["O", 0.644, 0.8114, 0.6403], ["Ta", 0.5358, 0.5281, 0.9114], ["O", 0.1029, 0.7704, 0.8663], ["Ta", 0.1525, 0.238, 0.7753], ["Ta", 0.9841, 0.162, 0.6717], ["O", 0.2042, 0.1387, 0.8179], ["Ta", 0.1681, 0.3337, 0.9193], ["O", 0.7513, 0.0316, 0.7581], ["Ta", 0.8633, 0.2866, 0.83], ["Ta", 0.8404, 0.4939, 0.9391], ["O", 0.3456, 0.6668, 0.6413], ["O", 0.3461, 0.6714, 0.9639], ["Ta", 0.503, 0.3969, 0.7691], ["O", 0.031, 0.0369, 0.7676], ["O", 0.973, 0.3182, 0.688], ["Ta", 0.073, 0.1569, 0.8459], ["O", 0.1306, 0.3009, 0.6414], ["O", 0.6836, 0.0075, 0.917], ["O", 0.8403, 0.7844, 0.8045], ["O", 0.5642, 0.0188, 0.7277], ["O", 0.4588, 0.052, 0.7785], ["O", 0.0015, 0.8407, 0.6905], ["O", 0.9506, 0.4577, 0.8013], ["Ta", 0.3407, 0.5469, 0.7401], ["O", 0.8304, 0.6687, 0.6397], ["O", 0.6915, 0.35, 0.9645], ["Ta", 0.6723, 0.1658, 0.8958], ["O", 0.2038, 0.856, 0.964], ["Ta", 0.1015, 0.5954, 0.8825], ["Ta", 0.9273, 0.8235, 0.7699], ["O", 0.2733, 0.0062, 0.8897], ["Ta", 0.8496, 0.9986, 0.937], ["O", 0.994, 0.6541, 0.9116], ["O", 0.3242, 0.9633, 0.8304], ["O", 0.1726, 0.2963, 0.8728], ["O", 0.1278, 0.9788, 0.9288], ["O", 0.1319, 0.1366, 0.6889], ["O", 0.6888, 0.3441, 0.6399], ["Ta", 0.2875, 0.0295, 0.7949], ["O", 0.9683, 0.9854, 0.9663], ["O", 0.7867, 0.8093, 0.7419], ["O", 0.9925, 0.4987, 0.9644], ["O", 0.3194, 0.0016, 0.6923], ["Ta", 0.1769, 0.0029, 0.6691], ["O", 0.5354, 0.8417, 0.69], ["O", 0.3256, 0.2028, 0.7693], ["Ta", 0.3444, 0.8985, 0.8676], ["O", 0.3514, 0.3548, 0.9149], ["O", 0.0038, 0.4532, 0.8563], ["O", 0.1509, 0.3206, 0.7407]]}, "definitions": "The barrier for holes is the channel's valence edge less the insulator's, and that for electrons is the insulator's conduction edge less the channel's. By our own rule, the glass's valence edge passes over one filled level for every 20 anions, which in oxides usually puts it 0.2 to 0.7 eV under the highest, and with nitrogen can put it further. Its conduction edge passes over up to as many empty levels that are spread over fewer than ten atoms.", "run_times": ["r²SCAN and HSE06 on the channel's crystal (8 atoms): 8 s on 16 vCPUs (Intel Xeon).", "melt, quench and vibrations of the glass with PET-MAD, 6 runs (100 atoms): 911 to 2,819 s each on 4 vCPUs (AMD EPYC, Intel Xeon).", "r²SCAN relaxation of the glass in the DFT code, 6 runs (100 atoms): 251 to 577 s each on 16 vCPUs (Intel Xeon).", "levels of the glass in the DFT code, once with HSE06 and twice with dielectric-dependent PBE0, 6 runs (100 atoms): 369 to 763 s each on 16 vCPUs (Intel Xeon).", "melt and quench of the insulator on the channel with PET-MAD, 10 runs (273 atoms): 1,019 to 1,316 s each on 16 vCPUs (AMD EPYC).", "r²SCAN relaxation of the stack in the DFT code, 10 runs (369 atoms): 295 to 936 s each on 16 vCPUs (Intel Xeon)."]}